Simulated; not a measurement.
{"formula": "MnCrN2", "space_group": "I-42d", "property": "band gap", "method": {"name": "HSE06, without phonons or spin–orbit coupling", "program": "dft", "known_error": "In our tests on 44 magnetic insulators of 3d metals, HSE06 missed the measured gap, mostly an edge of absorption, by 0.7 eV on average, and was usually too wide."}, "notes": ["The least direct gap is taken within one spin.", "HSE06 can open a false gap in a magnetic chalcogenide, pnictide or intermetallic compound of V, Cr, Fe, Co or Ni that is really a metal, or make a real gap far too wide: in one of our tests three times the measured one.", "Coordinates of k are in the reciprocal axes of the conventional cell.", "The remaining notes are on the crystal's structure and ground state.", "r²SCAN can give a metal moments that are too large, or that the real one lacks, and can choose the wrong order."], "values": {"band_gap_eV": 0.06, "gap_type": "indirect", "valence_top_at": "zone-boundary point k = (0.5, 0, 0.5)", "conduction_bottom_at": "Γ", "least_direct_gap_eV": 0.93, "least_direct_gap_at": "zone-boundary point k = (0.5, 0, 0.5)"}, "structure": {"cell": {"a": 4.474, "c": 8.836}, "sites": [["Mn", "4a", 0, 0, 0], ["Cr", "4b", 0, 0, 0.5], ["N", "8d", 0.2761, 0.25, 0.125]], "relaxed_in": "r²SCAN", "starting_structure": "a calculated one from the Alexandria database"}, "ground_state": {"method": "r²SCAN", "program": "dft", "energy_above_hull_meV_per_atom": 98, "band_gap_eV": 0.0, "magnetic_order": "ferrimagnetic"}, "notes_on_the_results": {"notes": ["Both edges belong to the majority spin."]}, "run_times": {"this_property": ["HSE06 single point with band energies, 3 runs (8 atoms, 6×6×6 k-mesh, spin-polarised): from 37 s (bands at 7 k-points) to 68 s (bands at 4 k-points) on 16 vCPUs, summing to 2.4 min.", "PBEsol+U single point, 6 runs (8 atoms, 32 k-points, spin-polarised): 7 to 13 s each on 4 vCPUs (Intel Xeon), summing to 65 s.", "PBEsol+U search for the lowest filling of the orbitals (8 atoms, 32 k-points, spin-polarised, light settings): 14 s on 4 vCPUs (Intel Xeon).", "Together these used 43 vCPU-minutes."]}}